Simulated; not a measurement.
{"formula": "ErAu2", "space_group": "I4/mmm", "property": "relaxed structure and ground state", "method": {"name": "r²SCAN0", "program": "our DFT code", "in_general": "The crystal is relaxed with density functional theory in our DFT code, a plane-wave PAW code, using r²SCAN0, a hybrid of r²SCAN with a quarter of exact exchange, with spin. DFT starts from a learned potential's guess (PET-MAD or PET-OMat) where that lies near the starting structure, and from the starting structure too where the guess goes far. A few collinear magnetic orders are tried wherever a moment survives, and the relaxation keeps the starting symmetry unless such an order lowers it. All this is at 0 K, for perfectly ordered crystals, without zero-point energy, spin–orbit coupling, a Hubbard U or long-range dispersion forces. Here r²SCAN relaxes each crystal first and searches its magnetic orders. r²SCAN0 then relaxes it again on a coarser k-mesh, and its energy is corrected to the usual mesh by the change that r²SCAN shows between the two. In HSE06, where we tested it, that leaves an error of about 2 meV per atom in an insulator, and up to 20 in a metal. Where both functionals give a crystal no moments and a gap of over 0.15 eV, and r²SCAN shows that the coarser mesh displaces its structure, that is corrected in the same way.", "caveats": ["Holding 4f in the core can leave false steps in formation energy against La and Lu, which keep it in the valence. We haven't measured them in r²SCAN0. A frozen 4f shell overstates the lanthanides' contraction. In our r²SCAN tests against measured cells, insulators' volumes were typically 2% too large with Pr or Nd and 1 to 2% too small with Dy to Tm, against 0.5% too large with Y, La or Lu.", "Our PAW files hold the 4f electrons of Er in the core, as those of a trivalent ion, so its 4f moments and levels are left out unless a method treats that shell by name."]}, "notes": ["Er is calculated as trivalent, with its 4f electrons held in the core, so their moment and levels are left out. Its PAW file is pslibrary's, regenerated by Quantum ESPRESSO 7.5's atomic code with an added f projector that was set by agreement with VASP.", "Holding 4f in the core can leave false steps in formation energy against La and Lu, which keep it in the valence. We haven't measured them in r²SCAN0. A frozen 4f shell overstates the lanthanides' contraction. In our r²SCAN tests against measured cells, insulators' volumes were typically 2% too large with Pr or Nd and 1 to 2% too small with Dy to Tm, against 0.5% too large with Y, La or Lu.", "r²SCAN0 began from r²SCAN's result, and ran on a coarser k-mesh. Its energy is corrected to the usual mesh by the change that r²SCAN shows between the two, which in a metal leaves it uncertain by 5 to 20 meV per atom."], "structure": {"cell": {"a": 3.671, "c": 8.923}, "sites": [["Er", "2a", 0, 0, 0], ["Au", "4e", 0, 0, 0.3354]], "relaxed_in": "r²SCAN0", "starting_structure": "a measured one from the Crystallography Open Database", "before_relaxation": {"space_group": "I4/mmm", "cell": {"a": 3.662, "c": 8.92}, "sites": [["Er", "2a", 0, 0, 0], ["Au", "4e", 0, 0, 0.333]]}}, "values": {"volume_Å3_per_atom": 20.04, "density_g_per_cm3": 15.5, "formation_energy_eV_per_atom": -0.961, "band_gap_eV": 0.0, "magnetic_order_without_4f_moments": "none"}, "measured": ["Measured at an unlisted temperature: a = 3.662 Å and c = 8.920 Å (Atoji, The Journal of Chemical Physics, 1972; COD 1510393). The relaxed volume is 0.5% larger. In the measured cell, the relaxed fractional coordinates put every atom within 0.03 Å of its measured place."], "notes_on_the_results": {"notes": ["Relaxed ErAu₂: space group I4/mmm, 3 atoms in the primitive cell, 20.04 Å³ per atom, 15.50 g/cm³", "Neighbours: Er has 10 Au (8 at 2.98 and 2 at 2.99 Å) and 4 Er at 3.67 Å. Au has 5 Au (1 at 2.94 and 4 at 3.01 Å) and 5 Er (4 at 2.98 and 1 at 2.99 Å).", "Formation energy: −0.961 eV per atom, from hcp Er (space group P6_3/mmc, with weak ferromagnetic 5d moments in r²SCAN0) and fcc Au (space group Fm-3m).", "Magnetism: no moments. Er's 4f moment is left out, since its 4f electrons are held in the core. No lower state with moments came from a search in r²SCAN.", "r²SCAN had relaxed the crystal to 20.22 Å³ per atom.", "Band gap (r²SCAN0): none, so it is a metal."]}, "run_times": {"this_calculation": ["Our DFT code, r²SCAN single point, 6 runs (3 atoms): from 5 s (147 k-points, spin-polarised) to 13 s (3,888 k-points) on 4 vCPUs (Intel Xeon), summing to 41 s.", "Our DFT code, r²SCAN relaxation (3 atoms, 600 k-points, 7 steps): 9 s on 4 vCPUs (Intel Xeon).", "Our DFT code, r²SCAN relaxation (3 atoms, 3,888 k-points, 6 steps): 13 s on 16 vCPUs (Intel Xeon).", "Our DFT code, r²SCAN0 relaxation (3 atoms, 432 k-points, 4 steps): 2.1 min on 16 vCPUs (AMD EPYC).", "Together these used 41 vCPU-minutes."]}}